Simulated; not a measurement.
{"formula": "Pt3Sn", "space_group": "P6_3/mmc", "property": "orbital make-up of the electronic states", "method": {"name": "r²SCAN, with Löwdin's projections of the states", "program": "our DFT code", "known_error": "In our tests on 61 crystals, our DFT code and VASP agreed within 0.05 eV on a centre and 1 point on a share nine times in ten, but another choice of orbitals often changes a share by 10 to 60% of itself, and typically moves a centre by 0.1 eV, or by 0.3 for an early metal's d and 0.7 for a metal's p."}, "notes": ["Our DFT code projects the states on free atoms' orbitals, made orthogonal by Löwdin's method, and our own script averages over energy, so counts and shares are approximate.", "A shell's centre is the mean energy of the middle 80% of its filled states, over all its element's atoms, and its marks are the means around their 10% and 90% points. Its count includes its share of the bonds, so a formally empty shell has one too.", "Energies are from the Fermi level, and states are counted down to −12 eV, or −17 for Sn 5s and Sn 5p. A shell may have gaps between its marks, so its centre is a mean and needn't be a level. Weight in a distant band can pull a mark far out, and the centre too.", "Densities of states are of both spins, and are converged to about 5%, except beside narrow peaks and in dips. Those at the Fermi level are averaged over about 0.1 eV, so beside a steep edge they take in its tail.", "The rest of the states lies in shells that aren't named, such as most elements' outer s, or in no orbital, as between the atoms. Most metals' empty p shells aren't projected on, so their neighbours' counts and shares take in part of that weight.", "These states are calculated without spin–orbit coupling, which would split Pt 5d and Sn 5p."], "structure": {"cell": {"a": 5.714, "c": 4.625}, "sites": [["Pt", "6h", 0.8342, 0.6684, 0.25], ["Sn", "2c", "1/3", "2/3", 0.25]], "relaxed_in": "r²SCAN", "starting_structure": "a calculated one from the Alexandria database"}, "values": {"filled_shells": {"Pt 5d": {"electrons_per_atom": 9.1, "centre_eV": -3.31, "lower_mark_eV": -5.8, "upper_mark_eV": -1.0}, "Sn 5s": {"electrons_per_atom": 1.4, "centre_eV": -8.69, "lower_mark_eV": -10.7, "upper_mark_eV": -2.3}, "Sn 5p": {"electrons_per_atom": 2.6, "centre_eV": -5.15, "lower_mark_eV": -7.7, "upper_mark_eV": -1.8}}, "states_at_the_fermi_level_per_eV_per_atom": 0.47, "mean_states_per_eV_per_atom_in_ranges_from_the_fermi_level": {"−1.5 to 0 eV": 0.79, "−0.3 to 0 eV": 0.79, "0 to 0.3 eV": 0.29, "0 to 1.5 eV": 0.4}, "shares_at_the_fermi_level_percent": {"Pt 5d": 77, "Sn 5p": 10, "Sn 5s": 3, "the rest": 9}, "states_at_the_fermi_level_per_eV_per_atom_of_its_element": {"Pt 5d": 0.49, "Sn 5s": 0.062, "Sn 5p": 0.2}}, "ground_state": {"method": "r²SCAN", "program": "our DFT code", "energy_above_hull_meV_per_atom": 84, "magnetic_order": "none"}, "notes_on_the_results": {"notes": ["Within 1.5 eV of the Fermi level the density of states, per eV and atom and averaged over about 0.1 eV, is highest (2.04) at the lower end of that range. Within 1.5 eV of the Fermi level it is lowest (0.27) at +0.25 eV.", "The remaining notes are on the crystal's structure and ground state.", "The crystal lies 84 meV per atom above another structure of this formula, a measured one (COD 1523555) in space group Pm-3m."]}, "run_times": {"this_property": ["Our DFT code, r²SCAN single point with density of states (8 atoms, 392 k-points, 2,366-point k-mesh for the density of states): 63 s on 4 vCPUs (Intel Xeon)."]}}